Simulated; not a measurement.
{"formula": "CaTi2O4", "space_group": "I4_1/a", "property": "band gap", "method": {"name": "HSE06, without phonons or spin–orbit coupling", "program": "dft", "known_error": "In our tests on seven magnetic oxides of Ti or V, HSE06's gap was 0.9 to 2.2 eV wider than the measured one."}, "notes": ["Whether the gap is direct is judged in the zone of the magnetic cell, which is twice as large as the crystal's primitive cell and folds its bands.", "HSE06 can hold up moments and open a false gap in a compound that is really a metal, as many with one d electron or a mixed valence are.", "The remaining notes are on the crystal's structure and ground state.", "r²SCAN+U can choose the wrong magnetic order, or give one to a crystal that really has none.", "A U can give moments to a compound with one d electron that really has none, as it does the metal SrVO₃, and VO₂, whose ions really pair.", "With a U, an order of the d orbitals can distort a crystal far more than it really does."], "values": {"band_gap_eV": 2.28, "gap_type": "indirect", "least_direct_gap_eV": 2.34, "sizes_of_the_largest_moments_within_atomic_spheres_μB": {"Ti": 0.68}}, "structure": {"origin_choice": 2, "cell": {"a": 6.241, "c": 9.089}, "sites": [["Ca", "4a", 0, 0.25, 0.125], ["Ti", "8d", 0, 0, 0.5], ["O", "16f", 0.0133, 0.0343, 0.7319]], "relaxed_in": "r²SCAN+U (U = 1.4 eV on Ti)", "starting_structure": "a calculated one from the Open Quantum Materials Database"}, "ground_state": {"method": "r²SCAN+U", "program": "dft", "energy_above_hull_meV_per_atom": 72, "band_gap_eV": 1.48, "magnetic_order": "antiferromagnetic"}, "notes_on_the_results": {"notes": ["The remaining notes are on the crystal's structure and ground state.", "The crystal's relaxation began in space group Fd-3m with 14 atoms in the primitive cell, and didn't keep that symmetry.", "The crystal lies 72 meV per atom above another structure of this formula, a measured one (COD 1008153) in space group Cmcm."]}, "run_times": {"this_property": ["HSE06 single point with band energies (28 atoms, 32 k-points, bands at 1 k-point, spin-polarised): 1.9 min on 16 vCPUs (AMD EPYC)."]}}